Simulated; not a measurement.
{"formula": "Sc2HfPt3Ge3", "space_group": "Amm2", "property": "Bader charges", "method": {"name": "r²SCAN, with Bader's analysis of the density", "program": "our DFT code", "known_error": "In our tests on over 100 crystals, our DFT code's and VASP's mean charges of an element differed by 0.01 e in the median, and by about 0.3 e at most, in perchlorates, where our DFT code's match a calculation with all the electrons."}, "notes": ["Sites are numbered by element in the order of the structure's list, and are given only where an element's atoms differ by 0.05 e or more.", "A Bader charge is not an oxidation state: in a salt it's usually smaller, and in an alloy it also counts how the atoms share the space.", "Our own script averages the atoms' charges, and gives any maximum of the density on a bond between two like atoms of a non-metal or metalloid to those atoms.", "Electrons between the atoms, as in an electride, count as an atom's unless the density has a maximum there.", "The values leave out spin–orbit coupling."], "values": {"mean_charges_e": {"Sc": 1.61, "Hf": 1.69, "Pt": -1.21, "Ge": -0.43}, "charges_of_unlike_sites_e": {"Ge1": 0.0, "Ge2": -0.64}, "mean_basin_volumes_Å3": {"Sc": 10.7, "Hf": 14.1, "Pt": 21.9, "Ge": 17.1}}, "structure": {"cell": {"a": 3.989, "b": 11.494, "c": 6.659}, "sites": [["Sc", "4d", 0, 0.2116, 0], ["Hf", "2a", 0, 0, 0.3631], ["Pt", "2b", 0.5, 0, 0.04], ["Pt", "4e", 0.5, 0.1278, 0.662], ["Ge", "2a", 0, 0, 0.7843], ["Ge", "4e", 0.5, 0.1663, 0.2895]], "relaxed_in": "r²SCAN", "starting_structure": "a calculated one from the Open Quantum Materials Database"}, "ground_state": {"method": "r²SCAN", "program": "our DFT code", "energy_above_hull_meV_per_atom": 85, "magnetic_order": "none"}, "run_times": {"this_property": ["Our DFT code, r²SCAN single point with Bader charges (9 atoms, 648 k-points): 48 s on 4 vCPUs (Intel Xeon)."]}}